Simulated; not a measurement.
{"formula": "Cu8Fe2O5(PO4)4", "space_group": "C2", "property": "infrared spectrum", "method": {"name": "r²SCAN+U (U = 2.5 eV on Fe), from the harmonic vibrations at Γ and the Born charges, with those charges from Berry phases, and with the electronic permittivity in HSE06", "program": "dft", "known_error": "In our tests of r²SCAN on 200 measured infrared and Raman lines of 41 crystals, half of the frequencies were within 1.6% and nine in ten within 7%, soft ones worst, but no intensity was compared with a measurement; none of those tests was on a magnet."}, "notes": ["In our tests HSE06's electronic permittivity was 5% below the measured one in MnO, and 7 to 25% below PBEsol+U's in four oxides.", "By symmetry, the optical modes are 51A + 51B, seen in both Raman and infrared spectra.", "Only a few kinds of bond are examined in naming a mode's motion, so it may also stretch others.", "The lines are at their harmonic, transverse frequencies. Stability away from Γ wasn't calculated. Intensities are areas, averaged over directions and for a mole of the formula as it's written. A relative one has the largest as 100. Brackets give the direction of the field that is absorbed. Only the main shares of the kinetic energy are given.", "The remaining notes are on the crystal's structure and ground state.", "r²SCAN binds monovalent Cu in oxides too weakly against divalent Cu and the metal, by about 0.1 eV for each Cu atom in our test against measurement. So it makes Cu₂O unstable against CuO and Cu, though the real one is stable.", "r²SCAN+U can choose the wrong magnetic order, or give one to a crystal that really has none."], "caution": "Some of these results are doubtful; see the notes after them.", "values": {"infrared_active_lines": 102, "strongest_line_cm-1": 994, "its_intensity_km_per_mol": 3220, "total_intensity_km_per_mol": 27978, "highest_polar_longitudinal_frequency_cm-1": 1139, "lines": [{"frequency_cm-1": 64, "symmetry": "A (∥ b)", "relative_intensity": 0, "raman_active": true, "kinetic_energy": "Cu 86%"}, {"frequency_cm-1": 68, "symmetry": "B (⊥ b)", "relative_intensity": 0, "raman_active": true, "kinetic_energy": "Cu 96%"}, {"frequency_cm-1": 79, "symmetry": "B (⊥ b)", "relative_intensity": 9, "raman_active": true, "kinetic_energy": "O 51%, Cu 37%"}, {"frequency_cm-1": 79, "symmetry": "A (∥ b)", "relative_intensity": 0, "raman_active": true, "kinetic_energy": "O 72%, P 16%"}, {"frequency_cm-1": 92, "symmetry": "A (∥ b)", "relative_intensity": 4, "raman_active": true, "kinetic_energy": "Cu 68%, O 16%"}, {"frequency_cm-1": 96, "symmetry": "B (⊥ b)", "relative_intensity": 0, "raman_active": true, "kinetic_energy": "Cu 87%"}, {"frequency_cm-1": 106, "symmetry": "A (∥ b)", "relative_intensity": 0, "raman_active": true, "kinetic_energy": "Cu 77%, O 18%"}, {"frequency_cm-1": 108, "symmetry": "B (⊥ b)", "relative_intensity": 0, "raman_active": true, "kinetic_energy": "Cu 68%, O 23%"}, {"frequency_cm-1": 113, "symmetry": "A (∥ b)", "relative_intensity": 0, "raman_active": true, "kinetic_energy": "Cu 82%"}, {"frequency_cm-1": 116, "symmetry": "B (⊥ b)", "relative_intensity": 0, "raman_active": true, "kinetic_energy": "Cu 54%, O 42%"}, {"frequency_cm-1": 121, "symmetry": "B (⊥ b)", "relative_intensity": 0, "raman_active": true, "kinetic_energy": "Cu 62%, O 29%"}, {"frequency_cm-1": 124, "symmetry": "A (∥ b)", "relative_intensity": 0, "raman_active": true, "kinetic_energy": "Cu 49%, Fe 30%, O 20%"}, {"frequency_cm-1": 135, "symmetry": "B (⊥ b)", "relative_intensity": 0, "raman_active": true, "kinetic_energy": "Cu 61%, O 28%"}, {"frequency_cm-1": 135, "symmetry": "A (∥ b)", "relative_intensity": 0, "raman_active": true, "kinetic_energy": "Cu 61%, O 25%"}, {"frequency_cm-1": 143, "symmetry": "A (∥ b)", "relative_intensity": 3, "raman_active": true, "kinetic_energy": "O 36%, Cu 33%, Fe 29%"}, {"frequency_cm-1": 145, "symmetry": "A (∥ b)", "relative_intensity": 0, "raman_active": true, "kinetic_energy": "Cu 43%, Fe 25%, O 24%"}, {"frequency_cm-1": 147, "symmetry": "B (⊥ b)", "relative_intensity": 0, "raman_active": true, "kinetic_energy": "Cu 54%, O 36%"}, {"frequency_cm-1": 153, "symmetry": "A (∥ b)", "relative_intensity": 0, "raman_active": true, "kinetic_energy": "O 60%, Cu 22%"}, {"frequency_cm-1": 161, "symmetry": "A (∥ b)", "relative_intensity": 8, "raman_active": true, "kinetic_energy": "O 36%, Cu 31%, Fe 28%"}, {"frequency_cm-1": 167, "symmetry": "B (⊥ b)", "relative_intensity": 0, "raman_active": true, "kinetic_energy": "Cu 41%, O 38%"}, {"frequency_cm-1": 173, "symmetry": "B (⊥ b)", "relative_intensity": 0, "raman_active": true, "kinetic_energy": "Cu 55%, O 36%"}, {"frequency_cm-1": 175, "symmetry": "B (⊥ b)", "relative_intensity": 5, "raman_active": true, "kinetic_energy": "O 64%, P 17%, Cu 16%"}, {"frequency_cm-1": 177, "symmetry": "A (∥ b)", "relative_intensity": 1, "raman_active": true, "kinetic_energy": "O 48%, Cu 28%, Fe 18%"}, {"frequency_cm-1": 179, "symmetry": "A (∥ b)", "relative_intensity": 1, "raman_active": true, "kinetic_energy": "O 46%, Cu 34%, Fe 18%"}, {"frequency_cm-1": 183, "symmetry": "A (∥ b)", "relative_intensity": 0, "raman_active": true, "kinetic_energy": "Cu 58%, O 34%"}, {"frequency_cm-1": 197, "symmetry": "A (∥ b)", "relative_intensity": 0, "raman_active": true, "kinetic_energy": "O 41%, Cu 39%"}, {"frequency_cm-1": 202, "symmetry": "B (⊥ b)", "relative_intensity": 9, "raman_active": true, "kinetic_energy": "O 44%, Cu 37%"}, {"frequency_cm-1": 205, "symmetry": "A (∥ b)", "relative_intensity": 0, "raman_active": true, "kinetic_energy": "O 48%, Cu 30%"}, {"frequency_cm-1": 207, "symmetry": "A (∥ b)", "relative_intensity": 0, "raman_active": true, "kinetic_energy": "Cu 46%, Fe 26%, O 24%"}, {"frequency_cm-1": 219, "symmetry": "B (⊥ b)", "relative_intensity": 0, "raman_active": true, "kinetic_energy": "Cu 65%, O 20%"}, {"frequency_cm-1": 222, "symmetry": "B (⊥ b)", "relative_intensity": 0, "raman_active": true, "kinetic_energy": "O 65%, Cu 26%"}, {"frequency_cm-1": 228, "symmetry": "B (⊥ b)", "relative_intensity": 2, "raman_active": true, "kinetic_energy": "Cu 55%, O 29%"}, {"frequency_cm-1": 232, "symmetry": "B (⊥ b)", "relative_intensity": 1, "raman_active": true, "kinetic_energy": "Cu 52%, O 30%"}, {"frequency_cm-1": 242, "symmetry": "A (∥ b)", "relative_intensity": 0, "raman_active": true, "kinetic_energy": "Cu 62%, O 33%"}, {"frequency_cm-1": 252, "symmetry": "A (∥ b)", "relative_intensity": 1, "raman_active": true, "kinetic_energy": "O 60%, Cu 21%, P 19%", "motion": "shifts PO₄ groups"}, {"frequency_cm-1": 259, "symmetry": "B (⊥ b)", "relative_intensity": 2, "raman_active": true, "kinetic_energy": "O 53%, Cu 40%"}, {"frequency_cm-1": 267, "symmetry": "A (∥ b)", "relative_intensity": 0, "raman_active": true, "kinetic_energy": "O 66%, Cu 17%"}, {"frequency_cm-1": 269, "symmetry": "B (⊥ b)", "relative_intensity": 6, "raman_active": true, "kinetic_energy": "O 61%"}, {"frequency_cm-1": 280, "symmetry": "A (∥ b)", "relative_intensity": 1, "raman_active": true, "kinetic_energy": "O 58%, Cu 33%"}, {"frequency_cm-1": 287, "symmetry": "B (⊥ b)", "relative_intensity": 10, "raman_active": true, "kinetic_energy": "O 66%"}, {"frequency_cm-1": 290, "symmetry": "A (∥ b)", "relative_intensity": 5, "raman_active": true, "kinetic_energy": "O 66%, P 17%"}, {"frequency_cm-1": 292, "symmetry": "B (⊥ b)", "relative_intensity": 15, "raman_active": true, "kinetic_energy": "O 47%, Cu 31%"}, {"frequency_cm-1": 295, "symmetry": "A (∥ b)", "relative_intensity": 4, "raman_active": true, "kinetic_energy": "Cu 60%, O 37%", "motion": "stretches Cu–O"}, {"frequency_cm-1": 304, "symmetry": "B (⊥ b)", "relative_intensity": 2, "raman_active": true, "kinetic_energy": "O 89%", "motion": "turns PO₄ groups"}, {"frequency_cm-1": 306, "symmetry": "A (∥ b)", "relative_intensity": 4, "raman_active": true, "kinetic_energy": "O 44%, Cu 44%"}, {"frequency_cm-1": 307, "symmetry": "A (∥ b)", "relative_intensity": 4, "raman_active": true, "kinetic_energy": "O 64%, Cu 26%", "motion": "stretches Cu–O"}, {"frequency_cm-1": 313, "symmetry": "A (∥ b)", "relative_intensity": 6, "raman_active": true, "kinetic_energy": "O 82%", "motion": "turns PO₄ groups"}, {"frequency_cm-1": 316, "symmetry": "B (⊥ b)", "relative_intensity": 10, "raman_active": true, "kinetic_energy": "O 77%", "motion": "stretches Cu–O"}, {"frequency_cm-1": 319, "symmetry": "B (⊥ b)", "relative_intensity": 7, "raman_active": true, "kinetic_energy": "Cu 40%, O 39%, Fe 19%"}, {"frequency_cm-1": 343, "symmetry": "B (⊥ b)", "relative_intensity": 8, "raman_active": true, "kinetic_energy": "Fe 71%, O 19%"}, {"frequency_cm-1": 355, "symmetry": "B (⊥ b)", "relative_intensity": 26, "raman_active": true, "kinetic_energy": "O 74%", "motion": "stretches Cu–O"}, {"frequency_cm-1": 360, "symmetry": "A (∥ b)", "relative_intensity": 13, "raman_active": true, "kinetic_energy": "O 80%", "motion": "stretches Cu–O and Fe–O"}, {"frequency_cm-1": 364, "symmetry": "B (⊥ b)", "relative_intensity": 16, "raman_active": true, "kinetic_energy": "O 85%", "motion": "stretches Cu–O"}, {"frequency_cm-1": 375, "symmetry": "A (∥ b)", "relative_intensity": 6, "raman_active": true, "kinetic_energy": "O 93%", "motion": "bends PO₄ groups"}, {"frequency_cm-1": 388, "symmetry": "B (⊥ b)", "relative_intensity": 5, "raman_active": true, "kinetic_energy": "O 88%", "motion": "stretches Cu–O"}, {"frequency_cm-1": 399, "symmetry": "B (⊥ b)", "relative_intensity": 2, "raman_active": true, "kinetic_energy": "O 93%", "motion": "bends PO₄ groups"}, {"frequency_cm-1": 399, "symmetry": "A (∥ b)", "relative_intensity": 0, "raman_active": true, "kinetic_energy": "O 93%", "motion": "stretches Cu–O"}, {"frequency_cm-1": 417, "symmetry": "A (∥ b)", "relative_intensity": 15, "raman_active": true, "kinetic_energy": "O 88%", "motion": "stretches Fe–O"}, {"frequency_cm-1": 432, "symmetry": "A (∥ b)", "relative_intensity": 2, "raman_active": true, "kinetic_energy": "O 86%", "motion": "bends PO₄ groups"}, {"frequency_cm-1": 442, "symmetry": "B (⊥ b)", "relative_intensity": 0, "raman_active": true, "kinetic_energy": "O 96%", "motion": "stretches Fe–O"}, {"frequency_cm-1": 444, "symmetry": "B (⊥ b)", "relative_intensity": 7, "raman_active": true, "kinetic_energy": "O 81%", "motion": "bends PO₄ groups"}, {"frequency_cm-1": 455, "symmetry": "A (∥ b)", "relative_intensity": 3, "raman_active": true, "kinetic_energy": "O 94%", "motion": "stretches Cu–O"}, {"frequency_cm-1": 476, "symmetry": "B (⊥ b)", "relative_intensity": 2, "raman_active": true, "kinetic_energy": "O 87%", "motion": "stretches Cu–O"}, {"frequency_cm-1": 483, "symmetry": "A (∥ b)", "relative_intensity": 0, "raman_active": true, "kinetic_energy": "O 90%", "motion": "stretches Cu–O"}, {"frequency_cm-1": 487, "symmetry": "B (⊥ b)", "relative_intensity": 0, "raman_active": true, "kinetic_energy": "O 94%", "motion": "bends PO₄ groups"}, {"frequency_cm-1": 498, "symmetry": "B (⊥ b)", "relative_intensity": 10, "raman_active": true, "kinetic_energy": "O 90%", "motion": "stretches Cu–O"}, {"frequency_cm-1": 502, "symmetry": "B (⊥ b)", "relative_intensity": 13, "raman_active": true, "kinetic_energy": "O 89%", "motion": "stretches Cu–O"}, {"frequency_cm-1": 506, "symmetry": "A (∥ b)", "relative_intensity": 0, "raman_active": true, "kinetic_energy": "O 94%", "motion": "bends PO₄ groups"}, {"frequency_cm-1": 515, "symmetry": "A (∥ b)", "relative_intensity": 3, "raman_active": true, "kinetic_energy": "O 74%, P 22%", "motion": "bends PO₄ groups"}, {"frequency_cm-1": 516, "symmetry": "B (⊥ b)", "relative_intensity": 0, "raman_active": true, "kinetic_energy": "O 90%", "motion": "stretches Cu–O"}, {"frequency_cm-1": 522, "symmetry": "B (⊥ b)", "relative_intensity": 3, "raman_active": true, "kinetic_energy": "O 65%, P 28%", "motion": "bends PO₄ groups"}, {"frequency_cm-1": 523, "symmetry": "A (∥ b)", "relative_intensity": 8, "raman_active": true, "kinetic_energy": "O 88%", "motion": "stretches Cu–O"}, {"frequency_cm-1": 531, "symmetry": "B (⊥ b)", "relative_intensity": 15, "raman_active": true, "kinetic_energy": "O 69%, P 28%", "motion": "bends PO₄ groups"}, {"frequency_cm-1": 537, "symmetry": "A (∥ b)", "relative_intensity": 0, "raman_active": true, "kinetic_energy": "O 70%, P 28%", "motion": "bends PO₄ groups"}, {"frequency_cm-1": 565, "symmetry": "A (∥ b)", "relative_intensity": 1, "raman_active": true, "kinetic_energy": "O 84%", "motion": "stretches Cu–O"}, {"frequency_cm-1": 574, "symmetry": "B (⊥ b)", "relative_intensity": 16, "raman_active": true, "kinetic_energy": "O 67%, P 27%", "motion": "bends PO₄ groups"}, {"frequency_cm-1": 577, "symmetry": "B (⊥ b)", "relative_intensity": 16, "raman_active": true, "kinetic_energy": "O 80%, P 16%", "motion": "bends PO₄ groups"}, {"frequency_cm-1": 586, "symmetry": "A (∥ b)", "relative_intensity": 0, "raman_active": true, "kinetic_energy": "O 84%", "motion": "stretches Cu–O"}, {"frequency_cm-1": 589, "symmetry": "B (⊥ b)", "relative_intensity": 17, "raman_active": true, "kinetic_energy": "O 88%", "motion": "stretches Cu–O and Fe–O"}, {"frequency_cm-1": 602, "symmetry": "A (∥ b)", "relative_intensity": 0, "raman_active": true, "kinetic_energy": "O 81%", "motion": "stretches Cu–O"}, {"frequency_cm-1": 605, "symmetry": "A (∥ b)", "relative_intensity": 5, "raman_active": true, "kinetic_energy": "O 82%", "motion": "bends PO₄ groups"}, {"frequency_cm-1": 609, "symmetry": "B (⊥ b)", "relative_intensity": 10, "raman_active": true, "kinetic_energy": "O 85%", "motion": "stretches Cu–O"}, {"frequency_cm-1": 612, "symmetry": "B (⊥ b)", "relative_intensity": 0, "raman_active": true, "kinetic_energy": "O 79%, P 20%", "motion": "bends PO₄ groups"}, {"frequency_cm-1": 613, "symmetry": "A (∥ b)", "relative_intensity": 17, "raman_active": true, "kinetic_energy": "O 77%, P 20%", "motion": "bends PO₄ groups"}, {"frequency_cm-1": 628, "symmetry": "B (⊥ b)", "relative_intensity": 0, "raman_active": true, "kinetic_energy": "O 78%, P 21%", "motion": "bends PO₄ groups"}, {"frequency_cm-1": 636, "symmetry": "A (∥ b)", "relative_intensity": 2, "raman_active": true, "kinetic_energy": "O 73%, P 22%", "motion": "bends PO₄ groups"}, {"frequency_cm-1": 915, "symmetry": "B (⊥ b)", "relative_intensity": 56, "raman_active": true, "kinetic_energy": "O 75%, P 25%", "motion": "stretches P–O"}, {"frequency_cm-1": 923, "symmetry": "A (∥ b)", "relative_intensity": 0, "raman_active": true, "kinetic_energy": "O 81%, P 18%", "motion": "stretches P–O"}, {"frequency_cm-1": 930, "symmetry": "B (⊥ b)", "relative_intensity": 65, "raman_active": true, "kinetic_energy": "O 73%, P 27%", "motion": "stretches P–O"}, {"frequency_cm-1": 940, "symmetry": "A (∥ b)", "relative_intensity": 0, "raman_active": true, "kinetic_energy": "O 66%, P 34%", "motion": "stretches P–O antisymmetrically"}, {"frequency_cm-1": 972, "symmetry": "A (∥ b)", "relative_intensity": 2, "raman_active": true, "kinetic_energy": "O 91%", "motion": "stretches P–O"}, {"frequency_cm-1": 979, "symmetry": "B (⊥ b)", "relative_intensity": 12, "raman_active": true, "kinetic_energy": "O 93%", "motion": "stretches P–O"}, {"frequency_cm-1": 994, "symmetry": "B (⊥ b)", "relative_intensity": 100, "raman_active": true, "kinetic_energy": "O 64%, P 36%", "motion": "stretches P–O antisymmetrically"}, {"frequency_cm-1": 1002, "symmetry": "A (∥ b)", "relative_intensity": 37, "raman_active": true, "kinetic_energy": "O 66%, P 34%", "motion": "stretches P–O antisymmetrically"}, {"frequency_cm-1": 1018, "symmetry": "B (⊥ b)", "relative_intensity": 80, "raman_active": true, "kinetic_energy": "O 73%, P 27%", "motion": "stretches P–O"}, {"frequency_cm-1": 1022, "symmetry": "A (∥ b)", "relative_intensity": 11, "raman_active": true, "kinetic_energy": "O 71%, P 29%", "motion": "stretches P–O antisymmetrically"}, {"frequency_cm-1": 1038, "symmetry": "A (∥ b)", "relative_intensity": 11, "raman_active": true, "kinetic_energy": "O 68%, P 32%", "motion": "stretches P–O antisymmetrically"}, {"frequency_cm-1": 1047, "symmetry": "B (⊥ b)", "relative_intensity": 28, "raman_active": true, "kinetic_energy": "O 64%, P 36%", "motion": "stretches P–O antisymmetrically"}, {"frequency_cm-1": 1077, "symmetry": "B (⊥ b)", "relative_intensity": 5, "raman_active": true, "kinetic_energy": "O 57%, P 43%", "motion": "stretches P–O antisymmetrically"}, {"frequency_cm-1": 1083, "symmetry": "A (∥ b)", "relative_intensity": 69, "raman_active": true, "kinetic_energy": "O 57%, P 43%", "motion": "stretches P–O antisymmetrically"}, {"frequency_cm-1": 1097, "symmetry": "A (∥ b)", "relative_intensity": 1, "raman_active": true, "kinetic_energy": "O 60%, P 40%", "motion": "stretches P–O antisymmetrically"}, {"frequency_cm-1": 1103, "symmetry": "B (⊥ b)", "relative_intensity": 14, "raman_active": true, "kinetic_energy": "O 61%, P 39%", "motion": "stretches P–O antisymmetrically"}]}, "structure": {"cell": {"a": 15.93, "b": 5.977, "c": 9.55, "beta": 114.24}, "sites": [["Cu", "4c", 0.0309, 0, 0.8191], ["Cu", "4c", 0.1104, 0.2522, 0.4439], ["Cu", "4c", 0.1202, 0.7626, 0.4492], ["Cu", "4c", 0.127, 0.9886, 0.1303], ["Fe", "4c", 0.2466, 0.2615, 0.0002], ["P", "4c", 0.0832, 0.5185, 0.7083], ["P", "4c", 0.2287, 0.5168, 0.2775], ["O", "2a", 0, 0.0693, 0], ["O", "4c", 0.025, 0.3094, 0.6883], ["O", "4c", 0.0299, 0.7372, 0.684], ["O", "4c", 0.0996, 0.0052, 0.3056], ["O", "4c", 0.1262, 0.51, 0.5873], ["O", "4c", 0.1566, 0.5164, 0.3438], ["O", "4c", 0.1595, 0.0069, 0.9494], ["O", "4c", 0.1604, 0.5159, 0.8758], ["O", "4c", 0.1715, 0.0154, 0.5977], ["O", "4c", 0.2155, 0.309, 0.177], ["O", "4c", 0.2176, 0.7302, 0.18]], "relaxed_in": "r²SCAN+U (U = 2.5 eV on Fe)", "starting_structure": "a calculated one from the Materials Project"}, "ground_state": {"method": "r²SCAN+U", "program": "dft", "energy_above_hull_meV_per_atom": 24, "magnetic_order": "antiferromagnetic"}, "notes_on_the_results": {"notes": ["The second strongest line, at 1018 cm⁻¹, is 80% as strong as the strongest, so a small error could make them change places.", "The Born charges, as means over directions and each element's atoms, are 2.04 for Cu, 3.94 for Fe, 4.15 for P and −1.94 for O. A line's dipole needn't follow from the mean Born charges, since their principal values run from 1.53 to 2.73 for Cu, from 3.17 to 5.14 for Fe, from 3.49 to 5.12 for P and from −3.55 to −0.79 for O.", "The remaining notes are on the crystal's structure and ground state.", "The crystal's relaxation began in space group C2/m with 35 atoms in the primitive cell, and didn't keep that symmetry.", "The crystal has moments on Cu, which has no U, and in our tests on such compounds the gap in r²SCAN+U was typically a third of HSE06's."]}, "run_times": {"this_property": ["r²SCAN+U finite-difference Γ-point phonons with their ground state (70 atoms, 36 k-points, spin-polarised): 3.1 h on 16 vCPUs (Intel Xeon).", "r²SCAN+U single point with Berry-phase polarisation, 106 runs (70 atoms, 84 k-points, spin-polarised): 72 s to 12 min each on 16 vCPUs, summing to 8.8 h.", "HSE06 single point (70 atoms, 12 k-points, spin-polarised): 7.0 min on 16 vCPUs (Intel Xeon).", "HSE06 DFPT permittivity and Born charges with their ground state (70 atoms, 12 k-points, further k-points of its own for the field's response, spin-polarised): 31 min on 32 vCPUs (AMD EPYC).", "Together these used 210 vCPU-hours."]}}